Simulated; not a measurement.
{"formula": "(NH4)2MnCl6", "space_group": "I4/m", "property": "relaxed structure and formation energy", "method": {"name": "r²SCAN+U+rVV10 (U = 1.7 eV on Mn)", "program": "dft", "known_error": "On molecular and organic crystals with hydrogen in our tests, none with a Hubbard U, it put 14 formation energies 0.1 eV per atom below their measured enthalpies, and made volumes 5% too small, on average. Its competing phases and elements may have used any of our builds. Put on one zero, their energies agreed within 0.13 meV per atom in nine of ten, but about one magnetic run in fifty ended in another state."}, "notes": ["A learned potential took the relaxation's first steps, and DFT finished it. No distortion of lower symmetry was looked for, except any that an order of spins or orbitals brings, so the crystal may be unstable against one.", "The hull is built from a list of measured and predicted phases of these elements, in the same method. Most of those were relaxed by a learned potential and then loosely by DFT, which in a few left the potential's cell as it was.", "The energies of the metals with a U, and of O₂, F₂ and Cl₂, each have a shift that is fitted to measured formation enthalpies.", "The formation energy leaves out zero-point energy, which matters with so much hydrogen, and in our tests those of compounds rich in N–H bonds lay 0.06 to 0.19 eV per atom below their measured enthalpies.", "A label such as Cl1 counts that element's sites, in the structure's order.", "The formation energy is relative to N₂ molecules, H₂ molecules, Mn's fitted energy and Cl₂'s fitted energy.", "Its gap is called direct or indirect in the zone of the magnetic cell, which is twice as large as the crystal's primitive cell and folds its bands.", "In our tests on five chlorides and bromides, the gap in r²SCAN with a U was up to 1.5 eV too narrow.", "r²SCAN+U+rVV10 can choose the wrong magnetic order, or give one to a crystal that really has none."], "structure": {"cell": {"a": 6.919, "c": 9.47}, "sites": [["N", "4d", 0, 0.5, 0.25], ["H", "16i", 0.0929, 0.4227, 0.1871], ["Mn", "2a", 0, 0, 0], ["Cl", "4e", 0, 0, 0.2404], ["Cl", "8h", 0.2318, 0.2378, 0]], "relaxed_in": "r²SCAN+U+rVV10 (U = 1.7 eV on Mn)", "before_relaxation": {"source": "a calculated one, made by putting other elements into a structure from the Materials Project or the Crystallography Open Database and relaxing it with the learned potential PET-OMat", "space_group": "I4/m", "cell": {"a": 7.198, "c": 9.834}, "sites": [["N", "4d", 0, 0.5, 0.25], ["H", "16i", 0.0615, 0.4008, 0.1884], ["Mn", "2a", 0, 0, 0], ["Cl", "4e", 0, 0, 0.2305], ["Cl", "8h", 0.191, 0.2555, 0]]}}, "values": {"formation_energy_eV_per_atom": -0.815, "energy_above_hull_meV_per_atom": 0, "band_gap_eV": 0.98, "gap_is_direct": false, "least_direct_gap_eV": 0.99, "density_g_per_cm3": 2.23, "volume_Å3_per_atom": 13.33, "magnetic_order": "antiferromagnetic", "kind_of_order_is_decided_in_this_method": true, "net_moment_μB_per_formula_unit": 0.0, "dimensions_of_bonding": 0, "is_polar": false, "nearest_neighbours_Å": {"N–H": 1.03, "Mn–Cl": 2.28}, "neighbours": {"N": "4 H at 1.03 Å", "H": "1 N at 1.03 Å, facing 1 Cl at 2.39 Å (N–H···Cl 164°)", "Mn": "6 Cl (2 at 2.28 and 4 at 2.30 Å) [MnCl₆ octahedron]", "Cl1": "1 Mn at 2.28 Å", "Cl2": "1 Mn at 2.30 Å"}, "lowest_mixture_of_other_formulas": [{"formula": "NH4(HCl)3Cl", "space_group": "R3c", "share_of_atoms": 0.627, "formation_energy_eV_per_atom": -0.637, "structure_is_by_analogy": true}, {"formula": "NH4MnCl3", "space_group": "P2_1/c", "share_of_atoms": 0.235, "formation_energy_eV_per_atom": -1.003, "structure_is_from": "Alexandria"}, {"formula": "MnCl2", "space_group": "R-3m", "share_of_atoms": 0.098, "formation_energy_eV_per_atom": -1.635, "structure_is_from": "the Materials Project"}, {"formula": "N2", "share_of_atoms": 0.039}], "energy_above_that_mixture_meV_per_atom": -19}, "notes_on_the_results": {"notes": ["The strongest bonds, judged by their lengths, form separate MnCl₆ and NH₄ groups, and the shortest contact between those is H–Cl at 2.39 Å. Between atoms other than H it is N–Cl at 3.39 Å.", "Another structure of this formula, one built by analogy with a form of N₂H₈PdCl₆, in space group P2_1/c, lies 1 meV per atom below the crystal, which counts as a tie, and has nearly the same volume.", "Occupations of the d shells' natural orbitals, out of 1 for each spin, with U = 1.7 eV on Mn: Mn, majority 1.00 × 3, 0.64 × 2 and minority 0.33, 0.32, 0.09 × 3."]}, "run_times": {"relaxation_and_ground_state": ["r²SCAN+U+rVV10 single point, 2 runs (17 atoms, spin-polarised): 12 s (45 k-points) and 13 s (4×4×4 k-mesh, light settings) on 4 vCPUs (Intel Xeon).", "r²SCAN+U+rVV10 single point, 4 runs (spin-polarised): from 9 s to 16 s (both of those: 34 atoms, 32 k-points, light settings) on 16 vCPUs (Intel Xeon), summing to 51 s.", "r²SCAN+U+rVV10 relaxation, 4 runs (spin-polarised): from 9 s (17 atoms, 75 k-points, 2 steps) to 41 s (34 atoms, 96 k-points, 2 steps) on 16 vCPUs (Intel Xeon), summing to 80 s.", "r²SCAN+U+rVV10 single point with band energies, 2 runs (34 atoms, 96 k-points, spin-polarised): 24 s (bands at 6 k-points) and 26 s (bands at 46 k-points) on 16 vCPUs (Intel Xeon).", "Together these used 50 vCPU-minutes."]}}